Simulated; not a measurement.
{"formula": "HfMnCo2Ir2Ga2", "space_group": "P-4m2", "property": "magnetic ground state among collinear orders", "method": {"name": "r²SCAN", "program": "dft", "known_error": "On metals of V to Ni other than oxides and halides in our tests, it told rightly whether a magnet has a net moment or is an antiferromagnet in 82 of 96, made strong magnets' net moments 14% too large on average, and gave moments to 13 of 22 that have no magnetic order. Its competing phases and elements may have used any of our builds. Put on one zero, their energies agreed within 0.13 meV per atom in nine of ten, but about one magnetic run in fifty ended in another state."}, "notes": ["The moments are spins alone, and a site's is that within a sphere whose radius is about 0.4 of its atom's shortest bond.", "A label such as Ga1 counts that element's sites, in the structure's order.", "The values with spin–orbit coupling rest on a further run, with no atom moved and the spins started along c. All the others leave it out.", "The polarisation is averaged over about 0.1 eV.", "Moments that are too large can reverse the polarisation's sign, as they do in iron.", "In our tests r²SCAN made most magnetic metals' net moments too large, a few by over half. A weak moment can be several times too large, and even a large one may not be real."], "caution": "Some of these results are doubtful; see the notes after them.", "values": {"magnetic_order": "ferromagnetic", "kind_of_order_is_decided_in_this_method": true, "net_moment_μB_per_formula_unit": 5.18, "magnetisation_T": 0.55, "site_moments_μB": {"Hf": -0.14, "Mn": 3.34, "Co": 1.26, "Ga1": -0.03, "Ga2": -0.06}, "spin_polarisation_at_fermi_level_percent": 51, "with_spin_orbit": {"sizes_of_spin_moments_μB": {"Mn": 3.34, "Co": 1.26}, "net_spin_moment_μB_per_formula_unit": 5.17}, "without_it_on_the_same_k_points": {"sizes_of_spin_moments_μB": {"Mn": 3.34, "Co": 1.25}, "net_spin_moment_μB_per_formula_unit": 5.13}, "list_of_orders": [{"order": "parallel spins", "energy_meV_per_magnetic_atom": 0}, {"order": "spins opposed in none of the Co–Mn pairs at 2.56 Å, all of the Co–Co pairs at 4.44 Å and all of the Mn–Mn pairs at 6.18 Å", "energy_meV_per_magnetic_atom": 52}, {"order": "spins opposed in 1/4 of the Co–Mn pairs at 2.56 Å, half of the Co–Co pairs at 4.44 Å and none of the Mn–Mn pairs at 6.18 Å", "energy_meV_per_magnetic_atom": 69}, {"order": "spins opposed in all of the Co–Mn pairs at 2.56 Å, all of the Co–Co pairs at 4.44 Å and all of the Mn–Mn pairs at 6.18 Å", "energy_meV_per_magnetic_atom": 255}, {"order": "Co opposed to Mn (spins opposed in all of the Co–Mn pairs at 2.56 Å, none of the Co–Co pairs at 4.44 Å and none of the Mn–Mn pairs at 6.18 Å)", "energy_meV_per_magnetic_atom": 294}]}, "structure": {"cell": {"a": 4.231, "c": 6.177}, "sites": [["Hf", "1a", 0, 0, 0], ["Mn", "1c", 0.5, 0.5, 0.5], ["Co", "2g", 0, 0.5, 0.266], ["Ir", "2g", 0, 0.5, 0.7393], ["Ga", "1b", 0.5, 0.5, 0], ["Ga", "1d", 0, 0, 0.5]], "relaxed_in": "r²SCAN", "starting_structure": "a calculated one from the Open Quantum Materials Database"}, "ground_state": {"method": "r²SCAN", "program": "dft", "energy_above_hull_meV_per_atom": 0}, "notes_on_the_results": {"notes": ["By their coarse meshes of k-points, the list's energies can be several meV off.", "This is the lowest state found from nine collinear starts. The list's distances and energies, per Mn or Co atom, are from rougher runs with fewer k-points, on the structure relaxed from parallel spins. With the two compared states relaxed and with the full k-points, the best other state lies 47 meV per Mn or Co atom higher. The list leaves out further states, from +90 up."]}}